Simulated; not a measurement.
{"formula": "Ca2Pd5Zn5", "space_group": "Pmmm", "property": "Bader charges", "method": {"name": "r²SCAN, with Bader's analysis of the density", "program": "our DFT code", "known_error": "In our tests on over 100 crystals, our DFT code's and VASP's mean charges of an element differed by 0.01 e in the median, and by about 0.3 e at most, in perchlorates, where our DFT code's match a calculation with all the electrons."}, "notes": ["Sites are numbered by element in the order of the structure's list, and are given only where an element's atoms differ by 0.05 e or more.", "A Bader charge is not an oxidation state: in a salt it's usually smaller, and in an alloy it also counts how the atoms share the space.", "Our own script averages the atoms' charges, and gives any maximum of the density on a bond between two like atoms of a non-metal or metalloid to those atoms.", "Electrons between the atoms, as in an electride, count as an atom's unless the density has a maximum there."], "structure": {"cell": {"a": 4.242, "b": 5.274, "c": 9.299}, "sites": [["Ca", "1a", 0, 0, 0], ["Ca", "1g", 0, 0.5, 0.5], ["Pd", "1d", 0.5, 0, 0.5], ["Pd", "2q", 0, 0, 0.3163], ["Pd", "2r", 0, 0.5, 0.1655], ["Zn", "1f", 0.5, 0.5, 0], ["Zn", "4v", 0.5, 0.2505, 0.2534]], "relaxed_in": "r²SCAN", "starting_structure": "a calculated one from the Alexandria database"}, "values": {"mean_charges_e": {"Ca": 1.43, "Pd": -0.7, "Zn": 0.12}, "charges_of_unlike_sites_e": {"Pd1": -0.63, "Pd2": -0.65, "Pd3": -0.78, "Zn1": 0.05, "Zn2": 0.14}, "mean_basin_volumes_Å3": {"Ca": 13.9, "Pd": 20.4, "Zn": 15.7}}, "ground_state": {"method": "r²SCAN", "program": "our DFT code", "energy_above_hull_meV_per_atom": 5, "magnetic_order": "none"}, "run_times": {"this_property": ["Our DFT code, r²SCAN single point with Bader charges (12 atoms, 432 k-points): 16 s on 16 vCPUs (AMD EPYC)."]}}